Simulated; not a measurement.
{"film": "amorphous InGaZnO₄ of low density (5.53 g/cm³)", "defect": "one added H", "method": "Plane-wave PAW DFT in VASP 6.6.1, with the potentials In_d, Ga_d_GW, Zn, O and H, at 450 eV, in a periodic amorphous cell of about 72 metal atoms, made self-consistent at the one k-point (¼, ¼, ¼). Each run begins with a rough one in PBEsol, which in a charged cell gives a BRMIX warning, as it starts from neutral atoms. Every run is a single point at a structure that r²SCAN relaxed in our DFT code, in a cell that a learned potential had quenched. A defect's structure is a minimum from a search about one site. It needn't be the lowest there, nor its charge the stable one. The cell has one defect for about 100 O, and a uniform background cancels any charge. Its O are matched to the perfect film's by the least movement, which also names any vacant site, and a distance from the defect is from the nearest of that site and its H. r²SCAN and LAK are meta-GGAs, and HSE06 is a screened hybrid. A shift is a core electron's binding energy, as XPS sees it, less its element's mean in the perfect cell. An initial-state shift has no hole, and is that of the depth of r²SCAN's 1s level, for the metals too. A shift with the hole comes from the cost in total energy of taking an electron from one atom's O 1s, In 3d, Ga 2p or Zn 2p shell and out of the cell, while the valence electrons relax, without spin, and the atoms and the other core electrons are held. That cost less the 1s level's depth is set against its mean over eight O, or two atoms of that metal, drawn at random from the perfect cell, and the difference is added to the initial-state shift. A defect's cell is aligned with the perfect one on the levels of the half of the atoms that lie furthest from the defect. The atoms described are any hydroxyl's O, the nearest metal to any H on metal and, where electrons are trapped, the nearby metal or pair of metals whose spheres gain most s electrons in r²SCAN. Beside an H, those must also match the metals that hold the electrons in our DFT code. If that leaves no O or no metal, the most changed one is added, which is that within 4 Å whose 1s level the defect moves most, up or down. In, Ga and Zn count as bonded to O within 2.65, 2.35 and 2.5 Å, and to H within 2.45, 2.2 and 2.25, and H to O within 1.3.", "film's_making": "The film is modelled by 8 cubic, periodic and stoichiometric cells of 168 atoms, with no surface and no hydrogen of their own. A learned potential cooled each from a melt, at 10 K/ps from 1,900 to 700 K, in a swollen box that it then released, which left it less dense, with wider voids. r²SCAN relaxed the cells to zero pressure, though a cube keeps a shear stress of about 1 GPa, and aged them: it put a vacancy (neutral, and +2) or a proton at each O, or a hydride beside each metal atom, relaxed, undid that and relaxed again, and kept any form that was over 0.04 eV lower with no O–O or metal–metal bond. A wider search can still find lower ones. A sputtered or ALD film isn't made so, and its structure may differ.", "known_errors": "An initial-state shift can have the wrong sign beside a defect: in our first 450 or so defects, r²SCAN's hole added 0.4 to 1.0 eV at a hydroxyl, and took 0.3 to 1.0 eV from a metal with trapped electrons, 0.2 ± 0.1 from a hydride's metal and 0.1 ± 0.2 from an O beside a vacancy. Beside a charged defect that was alone, with no free carriers, the shifts would be roughly 0.2 eV higher for each positive charge and lower for each negative one, which can be 100% of them, and that isn't added. The few drawn atoms leave the zero of the shifts with a hole unsure by about 0.04 eV, or 8% of a shift of 0.5 eV. In five defects' cells, a cutoff of 600 eV or four k-points moved r²SCAN's shifts by at most 0.01 eV, or 2% of their mean size. Between gases, such shifts were within about 5% of those of PySCF with all electrons, though each metal had only two or three gases. No larger cell was tried, and no second code has repeated a film.", "lab_check": "Against hydroxyls' measured O 1s shifts in eight crystalline hydroxides and oxyhydroxides, r²SCAN's were 14% (0.16 eV) off on average, mostly too small, which passes our bar of 25%. LAK's and HSE06's were 12% off. In amorphous InGaZnO₄, ZnGa₂O₄ and ZnAl₂O₄, seven separations of O 1s from a metal's line, less the same in that metal's own oxide, were 92% (0.23 eV) off in r²SCAN, which misses that bar, though the sources themselves scatter by 0.1 to 0.3 eV. The shifts of metal–metal bonds in GaSe and InSe had the right sign and were 33% too small, but are too few for a test. No shift at a vacancy or a hydride was checked.", "series": "XPS shifts: added H atoms in amorphous InGaZnO₄ of low density (5.53 g/cm³)", "cell": {"name": "cell 4, site 114", "atoms_with_no_defect": "In24 Ga24 Zn24 O96", "side_Å": 13.16, "film's_density_g/cm³": 5.53}, "charge": "−1", "hydrogen_is": "a hydroxyl", "atoms_within_4_Å_of_the_defect_or_described_below,_by_their_numbers_in_this_cell,_xyz_in_Å": "H 168: 0.00 0.00 0.00; O 104: 0.21 -0.92 -0.16; O 77: 1.40 1.20 -1.37; Ga 42: 1.29 -1.13 -1.64; Zn 52: -1.23 -2.10 0.41; Ga 35: 1.23 2.37 0.00; O 98: -2.10 -0.80 1.63; O 114: -0.41 2.72 0.77; In 8: -0.59 1.18 -2.60; Zn 66: -2.51 1.39 -0.90; O 135: 2.03 1.89 1.63; O 120: 0.67 -0.46 -3.24; Zn 53: -1.67 0.39 3.05; O 140: -0.08 -3.62 0.70; O 103: 1.44 -2.99 -1.71; O 75: 3.15 -0.98 -1.75; O 141: -2.76 -2.71 -0.68; O 148: -3.60 1.56 0.70", "about_this_form": ["Its H is bonded as at charge +1, and metals nearby trap the two further electrons. Except in Ga-rich films with no In, such forms nearly always lie over their site's form at +1 in HSE06, even with the Fermi level at the conduction edge.", "The film doesn't go back once this defect is undone, so its changes include a lasting rearrangement."], "atoms": [{"line": "O 1s of atom 104", "is": "a hydroxyl's O", "neighbours_(and_how_many_O_each_metal_has)": "Ga at 1.84 Å (5 O), Zn at 1.95 Å (4 O); H at 0.962 Å", "from_the_defect_Å": 0.96, "in_the_perfect_film": "Ga at 1.81 Å (4 O), Zn at 1.91 Å (4 O), Zn at 1.94 Å (4 O)", "moved_from_there_Å": 0.76, "initial-state_shift_in_r²SCAN_eV": 0.58, "of_which_the_change_from_the_perfect_film_eV": 0.77, "shift_with_the_hole_eV": {"r²SCAN": 1.5, "LAK": 1.59, "HSE06": 1.47}}, {"line": "In 3d of atom 8", "is": "a metal with a share of the trapped electrons", "neighbours": "O at 2.16, 2.18, 2.18 and 2.34 Å; nearest metal Zn at 2.57 Å", "from_the_defect_Å": 2.91, "in_the_perfect_film": "O at 2.11, 2.13, 2.14, 2.15 and 2.17 Å; nearest metal Zn at 3.06 Å", "moved_from_there_Å": 0.12, "s_electrons_gained_in_r²SCAN": 0.18, "initial-state_shift_in_r²SCAN_eV": -0.29, "of_which_the_change_from_the_perfect_film_eV": -0.15, "shift_with_the_hole_eV": {"r²SCAN": -0.72, "LAK": -0.75, "HSE06": -0.82}}, {"line": "Zn 2p of atom 66", "is": "a metal with a share of the trapped electrons", "neighbours": "O at 1.94, 2.11 and 2.11 Å; nearest metal In at 2.57 Å", "from_the_defect_Å": 3.01, "in_the_perfect_film": "O at 1.94, 1.98, 2.00 and 2.02 Å; nearest metal Zn at 2.94 Å", "moved_from_there_Å": 2.05, "s_electrons_gained_in_r²SCAN": 0.09, "initial-state_shift_in_r²SCAN_eV": 0.5, "of_which_the_change_from_the_perfect_film_eV": 0.29, "shift_with_the_hole_eV": {"r²SCAN": -0.19, "LAK": -0.23, "HSE06": -0.28}}], "other_atoms_within_4_Å": {"columns": "the atom (and its neighbours), its distance from the defect in Å, its initial-state shift in r²SCAN, and the change in that from the perfect film, in eV", "rows": ["O 77 (InGa2Zn, was InGaZn) 2.29 -0.44 0.00", "Ga 42 (5 O, was 4 O) 2.37 -0.30 0.04", "Zn 52 (4 O) 2.47 -0.42 -0.37", "Ga 35 (4 O) 2.67 -0.17 -0.07", "O 98 (Zn4, was Zn5) 2.78 -0.43 -0.81", "O 114 (InGa2, was InGa2Zn) 2.85 -0.06 -0.06", "O 135 (InGa2) 3.22 0.35 0.09", "O 120 (In2Ga) 3.34 -0.55 0.01", "Zn 53 (4 O) 3.50 -0.06 -0.05", "O 140 (InGaZn) 3.69 -0.56 -0.08", "O 103 (InGa2) 3.73 -0.34 -0.28", "O 75 (InGaZn2) 3.74 -0.23 -0.09", "O 141 (InGaZn) 3.92 -0.41 -0.12", "O 148 (InZn3, was InGaZn2) 3.99 -1.14 -0.99"]}, "initial-state_shifts_in_r²SCAN_of_the_cell's_95_O_other_than_a_hydroxyl's": {"mean_change_from_the_perfect_film_of_the_10_within_4_Å_eV": -0.23, "greatest_eV": {"here": 0.92, "at_the_same_sites_in_the_perfect_film": 0.95}, "number_over_+0.8_eV": {"here": 2, "at_the_same_sites_in_the_perfect_film": 4}}, "rough_addition_to_the_shifts_beside_the_defect_if_it_were_alone,_with_no_background_or_free_carriers,_as_a_point_charge_in_the_film's_calculated_static_permittivity_eV": -0.23, "mean_seconds_for_one_hole_on_16_vCPUs,_with_the_last_two_starting_from_r²SCAN's_orbitals": {"the start in PBEsol": 297, "r²SCAN": 538, "LAK": 690, "HSE06": 2716}, "run_times": ["r²SCAN ground state, with core levels and field gradients, in VASP, 2 runs (168 to 169 atoms): 605 to 1,583 s each on 16 vCPUs (AMD EPYC, Intel Xeon).", "single points with a core hole in r²SCAN, then LAK, then HSE06, in VASP, 3 runs (169 atoms): 3,730 to 4,648 s each on 16 vCPUs (AMD EPYC).", "LAK ground state, with core levels and field gradients, in VASP (169 atoms): 521 s on 16 vCPUs (Intel Xeon).", "HSE06 ground state, with core levels and field gradients, in VASP (169 atoms): 2,747 s on 16 vCPUs (Intel Xeon)."]}